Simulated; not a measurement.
{"formula": "CaWO4", "space_group": "I4_1/a", "property": "relaxed structure and ground state", "method": {"name": "PBE", "program": "VASP 6.6.1", "in_general": "The crystal is relaxed with density functional theory in VASP, a plane-wave PAW code, using PBE, a GGA functional, with spin. DFT starts from a learned potential's guess (PET-MAD or PET-OMat) where that lies near the starting structure, and from the starting structure too where the guess goes far. A few collinear magnetic orders are tried wherever a moment survives, and the relaxation keeps the starting symmetry unless such an order lowers it. All this is at 0 K, for perfectly ordered crystals, without zero-point energy, spin–orbit coupling, a Hubbard U or long-range dispersion forces. VASP gives the energies, forces and stresses, and our own optimiser moves the atoms and the cell, with the stress corrected for the finite cutoff."}, "values": {"volume_Å3_per_atom": 13.49, "density_g_per_cm3": 5.91, "formation_energy_eV_per_atom": -2.657, "band_gap_eV": 4.1, "least_direct_gap_eV": 4.1, "magnetic_order": "none"}, "structure": {"origin_choice": 2, "cell": {"a": 5.303, "c": 11.515}, "sites": [["Ca", "4a", 0, 0.25, 0.125], ["W", "4b", 0, 0.25, 0.625], ["O", "16f", 0.15, 0.0075, 0.7103]], "relaxed_in": "PBE", "starting_structure": "a measured one from the Crystallography Open Database", "before_relaxation": {"space_group": "I4_1/a", "origin_choice": 2, "cell": {"a": 5.243, "c": 11.374}, "sites": [["Ca", "4a", 0, 0.25, 0.125], ["W", "4b", 0, 0.25, 0.625], ["O", "16f", 0.1488, 0.0038, 0.7159]]}}, "measured": ["Measured at an unlisted temperature: a = 5.243 Å and c = 11.374 Å (Hazen et al., Journal of Physics and Chemistry of Solids, 1985; COD 9009627). The relaxed volume is 3.6% larger. In the measured cell, the relaxed fractional coordinates put every atom within 0.07 Å of its measured place."], "notes_on_the_results": {"notes": ["Relaxed CaWO₄: space group I4_1/a, 12 atoms in the primitive cell, 13.49 Å³ per atom, 5.91 g/cm³", "Neighbours: Ca has 8 O (4 at 2.47 and 4 at 2.50 Å) [CaO₈ triangular dodecahedron]. W has 4 O at 1.80 Å [WO₄ tetrahedron, angles 107 to 114°]. O has 1 W at 1.80 Å and 2 Ca at 2.47 and 2.50 Å. The shortest Ca–W distance is 3.75 Å, Ca–Ca 3.91 Å and W–W 3.91 Å.", "Formation energy: −2.657 eV per atom, from fcc Ca (space group Fm-3m), bcc W (space group Im-3m) and O₂ molecules.", "Magnetism: no moments survive from a start with parallel spins.", "Band gap (PBE): 4.10 eV, direct, at Γ."]}, "run_times": {"this_calculation": ["VASP, PBE single point, 2 runs (12 atoms): 29 s (128 k-points) and 30 s (32 k-points, spin-polarised, light settings) on 16 vCPUs (AMD EPYC).", "The learned potential PET-OMat, finite-difference Hessian to precondition DFT's relaxation (12 atoms): 9 s on 4 vCPUs (AMD EPYC).", "VASP, PBE relaxation (12 atoms, 32 k-points, 3 steps): 40 s on 16 vCPUs (AMD EPYC).", "VASP, PBE single point with band energies (12 atoms, 75 k-points, bands at 83 k-points): 58 s on 16 vCPUs (AMD EPYC).", "Together these used 42 vCPU-minutes."]}}